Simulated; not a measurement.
{"formula": "Pr2Ni2In", "space_group": "P4/mbm", "property": "electric field gradients and quadrupole couplings", "method": {"name": "r²SCAN", "program": "our DFT code", "known_error": "In our tests on 74 crystals, 83 quadrupole couplings of various elements lay typically 10% from the measured ones, and within 25% four times in five, though small ones can be far off."}, "notes": ["The gradients are for atoms at rest. Vzz is the tensor's principal value of largest size. A coupling is the size of eQVzz/h, for the isotope's tabulated quadrupole moment Q (Stone, IAEA, INDC(NDS)-0833, 2021).", "Spin–orbit coupling is left out, which can move the gradients at and beside In. In our tests it moved some heavy elements' by next to nothing, and Bi's in Bi₂Se₃ by over half.", "The gradient at Ni is less sure than the known error says. In our repeats of gradients over 0.3 × 10²¹ V/m² that passed our other checks, our DFT code's and VASP's sizes differed by over a quarter at 17 of 48 sites of Ni and 12 of 44 of Ir, against 4% of all others.", "In our tests on five metals of lanthanides with 4f in the core, each relaxed in both codes, our DFT code's and VASP's gradients at atoms other than the lanthanide and Pt differed by up to a quarter, and small ones and their asymmetries by more.", "Any hyperfine field from the 4f moments of Pr is left out.", "The remaining notes are on the crystal's structure and ground state.", "A real form can lie above another if it is made at high pressure or temperature. DFT can also misrank two forms, as r²SCAN puts rutile above anatase, and hcp Co above bcc.", "Pr is calculated as trivalent, with its 4f electrons held in the core, so their moment and levels are left out. Its PAW file is pslibrary's, regenerated with an added f projector that was set by agreement with VASP."], "caution": "Some of these results are doubtful; see the notes after them.", "structure": {"cell": {"a": 7.55, "c": 3.859}, "sites": [["Pr", "4g", 0.179, 0.679, 0], ["Ni", "4h", 0.3852, 0.8852, 0.5], ["In", "2b", 0, 0, 0.5]], "relaxed_in": "r²SCAN", "starting_structure": "a calculated one from the Materials Project"}, "values": {"sites": {"Pr": {"Vzz_1e21_V_per_m2": null}, "Ni": {"Vzz_1e21_V_per_m2": 5.71, "asymmetry": 0.07, "isotope": "61Ni", "quadrupole_coupling_size_MHz": 22.4, "highest_NQR_line_MHz": 11.2}, "In": {"Vzz_1e21_V_per_m2": 6.32, "asymmetry": 0.0, "Vzz_axis": "along c", "isotope": "115In", "quadrupole_coupling_size_MHz": 118, "highest_NQR_line_MHz": 19.6}}}, "ground_state": {"method": "r²SCAN", "program": "our DFT code", "energy_above_hull_meV_per_atom": 25, "magnetic_order_without_4f_moments": "none"}, "notes_on_the_results": {"notes": ["In 10²¹ V/m², Vzz comes out as −3.17 (asymmetry 0.58) at Pr. That isn't given as a value, since the 4f electrons are frozen as a round shell, which leaves out their own gradient.", "By Löwdin's projections, In's p orbital along the axis of Vzz holds 0.71 electrons, and the two across it 0.84 each on average. These counts move charge from anions to cations, so they compare only between sites with like neighbours, and to about 0.03 electron. In our tests an imbalance of under 0.2 electron followed the gradient poorly.", "At Ni, a coarser mesh of k-points may change the gradient by up to a quarter, or by 0.04 × 10²¹ V/m² where it is small.", "The remaining notes are on the crystal's structure and ground state.", "The crystal lies 25 meV per atom above another structure of this formula, one built by analogy with a form of Sm₂Ni₂In, in space group Cmmm."]}, "run_times": {"this_property": ["Our DFT code, r²SCAN single point with electric field gradients (10 atoms, 1,782 k-points): 24 s on 16 vCPUs (AMD EPYC).", "Our DFT code, r²SCAN single point with electric field gradients (10 atoms, 792 k-points): 44 s on 4 vCPUs (AMD EPYC).", "Our DFT code, r²SCAN single point (10 atoms, 400 k-points): 37 s on 4 vCPUs (AMD EPYC).", "Together these used 12 vCPU-minutes."]}}